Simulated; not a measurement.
{"formula": "Ba2CaTe3", "space_group": "P-3m1", "property": "phonon spectrum", "method": {"name": "harmonic phonons by finite displacements in r²SCAN+rVV10", "program": "The DFT code for the forces and phonopy 4.13 for the interpolation, with our own scripts for the force constants and sums", "known_error": "In our tests of r²SCAN on insulators without moments, the highest optical frequency at Γ, without any longitudinal shift, was typically 1.3% from the measured one (91 crystals) and the entropy at 298 K 1.2% (62), with nine in ten within about 6 and 4%, but one soft polar mode was 30% too low."}, "notes": ["The force constants are from frozen waves at 4 distinct wavevectors, on a superlattice that is at least 9 Å across.", "The LO–TO splitting is from Born charges and ε∞ found by perturbation theory with r²SCAN.", "The optical frequencies at Γ are without the shift of the longitudinal modes.", "On a superlattice under 10 Å across the displacements may be off by 5% or more, since it has few of the long waves on which they rest.", "The sums over the modes are given whether or not the crystal survives to each temperature, and leave out anharmonicity and thermal expansion.", "An instability between the calculated wavevectors could be missed, as could a weak one to a uniform strain.", "The Debye temperature is that of a Debye spectrum with the same mean frequency, and can lie far from the usual one, which rests on the sound waves.", "The dispersion's lines are in the reciprocal axes of the conventional cell, and run from Γ up to the wave that doubles the primitive cell. A point with * is interpolated, which is least sure for the lowest branches, and can make a real mode imaginary. At ζ = 0 the longitudinal modes have their shift for that direction. On a superlattice under 10 Å across, a low mode with * can be off by half or more, as one was in our test of HfVGe.", "The values leave out spin–orbit coupling.", "The remaining notes are on the crystal's structure and ground state.", "The gap in r²SCAN+rVV10 is typically 20 to 30% too narrow, by our tests.", "With spin–orbit coupling a gap in r²SCAN+rVV10 is usually too narrow, so it needn't be nearer the real one than the gap without."], "values": {"has_imaginary_modes": false, "highest_frequency_cm-1": 200, "optical_frequencies_at_gamma_cm-1": [58, 58, 67, 67, 83, 87, 95, 95, 98, 98, 111, 134, 140, 140, 189], "highest_longitudinal_frequency_at_gamma_cm-1": 200, "frequencies_at_zone_boundary_cm-1": {"A": [31, 31, 36, 36, 44, 49, 83, 83, 85, 85, 101, 101, 107, 130, 140, 140, 146, 200], "M": [45, 45, 62, 69, 72, 77, 79, 90, 94, 94, 101, 106, 107, 114, 118, 137, 140, 173], "L": [47, 55, 59, 64, 70, 79, 84, 85, 88, 97, 103, 105, 110, 114, 117, 137, 140, 174]}, "dispersion_cm-1": {"(ζ, 0, 0)": {"ζ = 0": [0, 0, 0, 58, 58, 67, 67, 83, 87, 95, 95, 98, 109, 111, 134, 140, 178, 189], "ζ = 1/8*": [23, 23, 35, 54, 55, 66, 72, 88, 90, 91, 95, 101, 110, 114, 128, 140, 177, 182], "ζ = 1/4*": [41, 44, 52, 54, 59, 67, 81, 84, 90, 97, 102, 103, 107, 115, 121, 139, 163, 178], "ζ = 3/8*": [46, 49, 58, 63, 65, 79, 80, 90, 91, 98, 101, 103, 107, 112, 121, 138, 146, 175], "ζ = 1/2": [45, 45, 62, 69, 72, 77, 79, 90, 94, 94, 101, 106, 107, 114, 118, 137, 140, 173]}, "(ζ, ζ, 0)": {"ζ = 0": [0, 0, 0, 58, 58, 67, 67, 83, 87, 95, 95, 98, 109, 111, 134, 140, 178, 189], "ζ = 1/6*": [41, 51, 52, 58, 66, 73, 75, 85, 86, 98, 103, 106, 109, 111, 119, 139, 162, 172], "ζ = 1/4*": [53, 55, 59, 69, 70, 78, 81, 83, 92, 95, 100, 108, 109, 112, 114, 139, 152, 162], "ζ = 1/3*": [57, 57, 62, 67, 67, 78, 88, 92, 92, 96, 96, 107, 107, 113, 113, 144, 152, 152], "ζ = 1/2": [45, 45, 62, 69, 72, 77, 79, 90, 94, 94, 101, 106, 107, 114, 118, 137, 140, 173]}, "(0, 0, ζ)": {"ζ = 0": [0, 0, 0, 58, 58, 67, 67, 83, 89, 95, 95, 98, 98, 134, 140, 140, 145, 200], "ζ = 1/8*": [9, 9, 12, 55, 55, 70, 70, 77, 94, 94, 94, 99, 99, 134, 140, 140, 146, 200], "ζ = 1/4*": [17, 17, 23, 48, 48, 68, 75, 75, 91, 91, 100, 100, 101, 132, 140, 140, 146, 200], "ζ = 3/8*": [25, 25, 35, 41, 41, 58, 80, 80, 88, 88, 100, 100, 105, 131, 140, 140, 146, 200], "ζ = 1/2": [31, 31, 36, 36, 44, 49, 83, 83, 85, 85, 101, 101, 107, 130, 140, 140, 146, 200]}}, "density_of_states": {"bin_width_cm-1": 10, "percent_of_modes": [0, 0, 1, 2, 6, 9, 11, 7, 10, 12, 14, 9, 1, 5, 3, 2, 3, 4, 0, 0]}, "mean_frequency_cm-1": 95, "mean_frequency_by_element_cm-1": {"Ba": 85, "Ca": 144, "Te": 86}, "debye_temperature_of_the_mean_frequency_K": 182, "widest_gap_cm-1": 0, "zero_point_energy_meV_per_atom": 17.7, "vibrational_free_energy_meV_per_atom": {"50 K": 16, "100 K": 8, "200 K": -22, "298 K": -65, "600 K": -241, "1000 K": -533}, "vibrational_entropy_J_per_K_mol_atoms": {"50 K": 8.5, "100 K": 21.1, "200 K": 36.8, "298 K": 46.5, "600 K": 63.8, "1000 K": 76.5}, "isochoric_heat_capacity_J_per_K_mol_atoms": {"50 K": 14.2, "100 K": 21.1, "200 K": 23.9, "298 K": 24.5, "600 K": 24.8, "1000 K": 24.9}, "isochoric_specific_heat_at_298_K_J_per_g_K": 0.21, "mean_on_site_force_constant_N_per_m": {"Ba": 65, "Ca": 51, "Te": 60}, "rms_displacement_along_one_axis_at_298_K_Å": {"Ba": 0.108, "Ca": 0.115, "Te": 0.108}, "rms_displacement_along_one_axis_at_0_K_Å": {"Ba": 0.041, "Ca": 0.057, "Te": 0.042}, "rms_displacement_by_axis_at_298_K_Å": {"Ba": {"c": 0.111, "perpendicular to c": 0.107}, "Ca": {"c": 0.112, "perpendicular to c": 0.117}, "Te": {"c": 0.108, "perpendicular to c": 0.108}}}, "structure": {"cell": {"a": 4.797, "c": 11.804}, "sites": [["Ba", "2d", "1/3", "2/3", 0.3227], ["Ca", "1a", 0, 0, 0], ["Te", "1b", 0, 0, 0.5], ["Te", "2d", "1/3", "2/3", 0.8551]], "relaxed_in": "r²SCAN+rVV10", "starting_structure": "a calculated one from the Open Quantum Materials Database"}, "ground_state": {"method": "r²SCAN+rVV10", "program": "dft", "energy_above_hull_meV_per_atom": 24, "magnetic_order": "none"}, "notes_on_the_results": {"notes": ["The zone's boundary is listed only where a wave doubles the cell. The softest mode there has 54% of its kinetic energy on Ba and 46% on Te, and moves the atoms mostly perpendicular to c. Te moves furthest.", "The spectrum has no gap wider than 6 cm⁻¹."]}, "run_times": {"this_property": ["r²SCAN+rVV10 single point (6 atoms, 192 k-points): 13 s on 4 vCPUs (Intel Xeon).", "r²SCAN+rVV10 single point, 25 runs: from 7 s (6 atoms, 192 k-points) to 25 s (12 atoms, 96 k-points) on 16 vCPUs (AMD EPYC), summing to 6.8 min.", "r²SCAN DFPT permittivity and Born charges with their ground state (6 atoms, 72 k-points, further k-points of its own for the field's response): 33 s on 4 vCPUs (Intel Xeon).", "phonopy, phonon spectrum and thermal properties from given force constants (6 atoms): 1 s on 4 vCPUs (Intel Xeon).", "phonopy, phonon density of states from given force constants (6 atoms): 1 s on 4 vCPUs (Intel Xeon).", "phonopy, phonon dispersion from given force constants (6 atoms): 1 s on 4 vCPUs (Intel Xeon).", "Together these used 1.9 vCPU-hours."]}}